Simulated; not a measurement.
{"formula": "K2SbCl3F2", "space_group": "P2_12_12_1", "property": "Mössbauer parameters", "of": {"nucleus": "121Sb"}, "method": {"name": "r²SCAN", "program": "dft", "known_error": "In our tests its isomer shifts missed 16 measured ones by 0.5 mm/s on average, and its quadrupole couplings missed 83 measured ones of various elements, three of them Sb's, by 10% in the median."}, "notes": ["The parameters are for atoms at rest. Velocities are for the γ ray of 37.13 keV. The coupling is eQVzz, for the ground level's tabulated quadrupole moment Q of −543 mb (Stone, IAEA, INDC(NDS)-0833, 2021).", "The isomer shift is against InSb, from the density at the nucleus by a straight line that is fitted to the measured shifts of 16 sites. In our tests that line put InSb itself at +0.47 mm/s, and not at zero. How well it ranks similar crystals hasn't been tested.", "Spin–orbit coupling is left out, which can move the gradients at and beside Sb. In our tests it moved some heavy elements' by next to nothing, and Bi's in Bi₂Se₃ by over half.", "The remaining notes are on the crystal's structure and ground state.", "The gap of a halide in r²SCAN is typically 25 to 35% too narrow, by our tests.", "With spin–orbit coupling a gap in r²SCAN is usually too narrow, so it needn't be nearer the real one than the gap without."], "caution": "The crystal's structure or ground state is in some doubt; see the notes after the results.", "values": {"sites": {"Sb": {"isomer_shift_mm_per_s": -7.19, "quadrupole_coupling_mm_per_s": 9.89, "Vzz_1e21_V_per_m2": -22.6, "asymmetry": 0.17, "Vzz_axis": "at 31° to its shortest bond (to F)"}}}, "structure": {"cell": {"a": 7.724, "b": 8.11, "c": 12.778}, "sites": [["K", "4a", 0.0129, 0.1485, 0.3484], ["K", "4a", 0.0435, 0.0293, 0.7082], ["Sb", "4a", 0.1137, 0.1158, 0.0247], ["Cl", "4a", 0.0791, 0.8318, 0.9227], ["Cl", "4a", 0.2342, 0.3325, 0.1546], ["Cl", "4a", 0.2482, 0.2839, 0.8474], ["F", "4a", 0.1103, 0.9714, 0.1531], ["F", "4a", 0.1424, 0.9543, 0.5183]], "relaxed_in": "r²SCAN", "starting_structure": "a measured one from the Crystallography Open Database"}, "ground_state": {"method": "r²SCAN", "program": "dft", "energy_above_hull_meV_per_atom": 0, "magnetic_order": "none"}, "notes_on_the_results": {"notes": ["By Löwdin's projections, Sb's valence shell holds 1.82 s and 1.75 p electrons, of which the p orbital along the axis of Vzz holds 0.64 electrons, and the two across it 0.55 each on average. These counts move charge from anions to cations, so they compare only between sites with like neighbours, and to about 0.03 electron. In our tests an imbalance of under 0.2 electron followed the gradient poorly. In a few test crystals an s electron was worth about −19 mm/s of shift, and a p electron +1.", "The remaining notes are on the crystal's structure and ground state.", "The ground state's band edges weren't searched for again with spin–orbit coupling, so its gap with that may be too wide."]}, "run_times": {"this_property": ["r²SCAN single point with electric field gradients (32 atoms, 75 k-points): 23 s on 16 vCPUs (AMD EPYC).", "r²SCAN single point (32 atoms, 75 k-points): 25 s on 16 vCPUs (AMD EPYC).", "Together these used 13 vCPU-minutes."]}}